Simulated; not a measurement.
{"formula": "V5Ru6Si", "space_group": "P2/m", "property": "plasma frequency and Fermi velocity", "method": {"name": "r²SCAN", "program": "The DFT code and BoltzTraP2 26.3.1", "known_error": "In our tests on 28 metals, its plasma frequencies missed the measured ones by 13% in the median and were mostly too high, most of all in the magnets Fe and FeSn, at 1.7 and 2.6 times the measured."}, "notes": ["The sums over the Fermi surface are at 300 K, without spin–orbit coupling. The plasma frequency is Drude's, unscreened. All electrons are taken to have one mean free path λ, which isn't calculated. Correlations that make electrons heavier are left out.", "These are the figures of the magnetic order that is given, and can change much with that order.", "The remaining notes are on the crystal's structure and ground state.", "r²SCAN can give a metal moments that are too large, or that the real one lacks, and can choose the wrong order."], "caution": "Some of these results are doubtful; see the notes after them.", "structure": {"cell": {"a": 4.248, "b": 5.827, "c": 6.643, "beta": 105.24}, "sites": [["V", "1a", 0, 0, 0], ["V", "2m", 0.3578, 0, 0.6521], ["V", "2n", 0.3595, 0.5, 0.6553], ["Ru", "2j", 0.5, 0.2515, 0], ["Ru", "4o", 0.1285, 0.2515, 0.3168], ["Si", "1b", 0, 0.5, 0]], "relaxed_in": "r²SCAN", "starting_structure": "a calculated one from the Alexandria database"}, "values": {"plasma_frequency_eV": 2.02, "rms_fermi_velocity_1e5_m_per_s": 1.8, "resistivity_times_mean_free_path_1e-16_ohm_m2": 24.3, "lowest_plasma_frequency_eV": 1.7, "highest_plasma_frequency_eV": 2.26, "resistivity_times_mean_free_path_along_best_axis_1e-16_ohm_m2": 21.1, "resistivity_times_mean_free_path_along_worst_axis_1e-16_ohm_m2": 29.7}, "ground_state": {"method": "r²SCAN", "program": "dft", "energy_above_hull_meV_per_atom": 1, "magnetic_order": "antiferromagnetic"}, "notes_on_the_results": {"notes": ["The plasma frequency is 2.26 eV along b, 2.04 at 25° from the normal to the bc plane and 1.70 at 3° from [10−1], with a root mean square of 2.02. On their own k-mesh, these sums have 0.64 states per eV and atom at the Fermi level.", "The resistivity times λ is 21.1 × 10⁻¹⁶ Ω m² along b, 23.7 at 17° from the normal to the bc plane and 29.7 at 17° from c, with a harmonic mean of 24.3.", "A check of the slopes at some points suggests that the interpolation makes the plasma frequency about 4% too low.", "The remaining notes are on the crystal's structure and ground state.", "The crystal's relaxation began in space group Cmmm with 12 atoms in the primitive cell, and didn't keep that symmetry.", "Against the structure on which the magnetic orders were first compared, the lowest one's relaxation strains the crystal by up to 4.0% and shifts atoms by up to 0.14 Å."]}, "run_times": {"this_property": ["r²SCAN single point with band energies, 68 runs (24 atoms, 288 k-points, spin-polarised): from 86 s (bands at 189 k-points) to 3.1 min (bands at 285 k-points) on 16 vCPUs, summing to 2.7 h.", "BoltzTraP2, band interpolation and Boltzmann transport, 4 runs (24 atoms, 24 bands): from 4 s (75 irreducible k-points) to 12 s (1,372 irreducible k-points) on 4 vCPUs (AMD EPYC), summing to 26 s.", "BoltzTraP2, band interpolation and Boltzmann transport, 2 runs (24 atoms, 24 bands): 41 s (3,707 irreducible k-points) and 7.0 min (10,428 irreducible k-points) on 32 vCPUs.", "Together these used 47 vCPU-hours."]}}